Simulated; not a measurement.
{"formula": "Bi2Ga4O9", "space_group": "Pbam", "property": "effective masses", "method": {"name": "r²SCAN without spin–orbit coupling or phonons, as the bare bands' conductivity masses, averaged over each edge's carriers at 300 K", "program": "The DFT code and BoltzTraP2 26.3.1"}, "notes": ["A carrier's mass is the harmonic mean over directions.", "The distance to the next band is the least at one k-point, among the states within 0.1 eV of the edge.", "Spin–orbit coupling on its heavy atoms can change the masses markedly.", "Coordinates of k are in the reciprocal axes of the conventional cell.", "The remaining notes are on the crystal's structure and ground state.", "With spin–orbit coupling a gap in r²SCAN is usually too narrow, so it needn't be nearer the real one than the gap without."], "caution": "Some of these results are doubtful; see the notes after them.", "values": {"electron_mass_mₑ": 0.66, "electron_masses_by_direction_mₑ": {"along a": 0.48, "along c": 0.56, "along b": 1.4}, "electron_density_of_states_mass_mₑ": 0.71, "effective_density_of_conduction_states_at_300_K_per_cm3": 1.5e+19, "conduction_bottom_at": "zone-boundary point k = (0, 0, 0.5)", "distance_to_the_next_conduction_band_eV": 0.71, "hole_mass_mₑ": 4.4, "hole_masses_by_direction_mₑ": {"along a": 2.6, "along b": 4.3, "along c": 13}, "hole_density_of_states_mass_mₑ": 9.2, "effective_density_of_valence_states_at_300_K_per_cm3": 7e+20, "valence_top_at": "near k = (0, 0.22, 0)", "distance_to_the_next_valence_band_eV": 0.0}, "structure": {"cell": {"a": 7.965, "b": 8.309, "c": 5.906}, "sites": [["Bi", "4g", 0.1748, 0.3297, 0], ["Ga", "4e", 0, 0, 0.2582], ["Ga", "4h", 0.1493, 0.6632, 0.5], ["O", "2d", 0, 0.5, 0.5], ["O", "4g", 0.1473, 0.0685, 0], ["O", "4h", 0.1321, 0.0927, 0.5], ["O", "8i", 0.1301, 0.7929, 0.2433]], "relaxed_in": "r²SCAN", "starting_structure": "a measured one from the Crystallography Open Database"}, "ground_state": {"method": "r²SCAN", "program": "dft", "energy_above_hull_meV_per_atom": 0, "magnetic_order": "none"}, "notes_on_the_results": {"notes": ["The remaining notes are on the crystal's structure and ground state.", "The ground state's band edges weren't searched for again with spin–orbit coupling, so its gap with that may be too wide.", "Without spin–orbit coupling, a wide gap in r²SCAN of an oxide of Bi is typically within about 10% of the measured edge of absorption."], "on_the_method": {"known_error": "We have no test on bands as narrow as its holes', whose masses depend strongly on the functional, and whose real carriers often hop as small polarons."}}, "run_times": {"this_property": ["r²SCAN single point with band energies, 5 runs (30 atoms, 24 k-points): from 9 s (bands at 36 k-points) to 55 s (bands at 320 k-points) on 16 vCPUs (AMD EPYC), summing to 3.3 min.", "r²SCAN single point with band energies (30 atoms, 24 k-points, bands at 1 k-point): 19 s on 4 vCPUs (Intel Xeon).", "BoltzTraP2, band interpolation and Boltzmann transport (30 atoms, 10 bands, 467 irreducible k-points): 4 s on 4 vCPUs (Intel Xeon).", "Together these used 54 vCPU-minutes."]}}